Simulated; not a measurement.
{"material": "amorphous Ga₀.₆Hf₀.₄O₁.₇ on AlGaAs₂", "family": "amorphous insulators on silicon, germanium and other cubic channels", "design": {"channel": "AlGaAs2", "host": "Ga", "guest": "Hf", "share": 0.4, "nitrogen": 0}, "what": "one cell of amorphous Ga₀.₆Hf₀.₄O₁.₇", "formula": "Ga24Hf16O68", "method": "Quenched from the melt with the learned potential PET-MAD, which also gave the vibrations, and relaxed with its cell in r²SCAN (our DFT code). The gap with vibrations is from one snapshot, so its difference from the gap at rest is noisy. A gap is at Γ. It passes over one filled level for every 20 anions, and up to as many empty ones that are spread over fewer than ten atoms. The optical permittivity is from r²SCAN in VASP.", "check_against_measurements": {"summary": "This method failed its check, against internal photoemission from one group on 12 channels and photoemission from seven groups on silicon. Between channels, a change in the insulator's conduction edge over the channel's valence edge was 0.68 eV off (root mean square), where 0.5 was allowed and predicting no change gives 0.70. A change of insulator was 0.69 eV off for electrons, against 0.64, and 0.87 for holes, against 0.92. Without silica, both were about twice as far off as predicting no change. Against internal photoemission, the conduction edges of insulators other than silica lay 0.5 eV too low on silicon, on average, and 0.5 eV too high on germanium. Barriers for holes were 0.7 eV too high on average, and Al₂O₃'s and HfO₂'s on silicon 0.9 to 2.3 eV too high. Nine of the alloy channels weren't compared, SiGe among them. The channel's gap, which the barrier for electrons subtracts, is unchecked, as are the density, the permittivity and the bonds.", "properties": {}}, "caveats": ["By our own rule, a cell is partly crystallised if its cations' strongest Bragg peak is over half a perfect crystal's. Glassy ones have 0.15 to 0.4 of it, and some lie between.", "The hybrid's gaps of these glasses can miss those of real films by about 2 eV either way. Silica's is 9.9 eV against a measured 8.9 (Afanas'ev and Stesmans, 2000)."], "quench_ps": 15.0, "partly_crystallised": false, "density_g_cm3": 6.767, "optical_permittivity_zz": 3.68, "gap_ev": {"r2scan": 3.26, "hse06": 4.334, "dielectric_dependent_pbe0": 5.283, "dielectric_dependent_pbe0_with_vibrations": 5.262}, "cations": {"Ga": {"anions_around": 4.458, "median_bond_angstrom": 1.886}, "Hf": {"anions_around": 6.312, "median_bond_angstrom": 2.12}}, "largest_force_left_ev_angstrom": 0.061, "structure_from_learned_potential": {"lattice_angstrom": [[11.16, 0.0, 0.0], [0.0, 11.16, 0.0], [0.0, 0.0, 11.16]], "sites_fractional": [["Hf", 0.3709, 0.1869, 0.2187], ["O", 0.4359, 0.2778, 0.37], ["O", 0.8775, 0.4101, 0.1424], ["Hf", 0.2699, 0.6533, 0.3136], ["Ga", 0.593, 0.0726, 0.8446], ["Hf", 0.0539, 0.7664, 0.1532], ["O", 0.4159, 0.0467, 0.3621], ["Ga", 0.1091, 0.8812, 0.4353], ["Ga", 0.0001, 0.7065, 0.6599], ["O", 0.5208, 0.3296, 0.5692], ["Ga", 0.7565, 0.5308, 0.1058], ["O", 0.8181, 0.9594, 0.1108], ["O", 0.1643, 0.0197, 0.9322], ["Ga", 0.3188, 0.0894, 0.9003], ["Ga", 0.4317, 0.2911, 0.7084], ["Ga", 0.6461, 0.0572, 0.1205], ["Hf", 0.8235, 0.7856, 0.4477], ["O", 0.9029, 0.8128, 0.2749], ["Ga", 0.6163, 0.6709, 0.9327], ["O", 0.4618, 0.0129, 0.9246], ["O", 0.9742, 0.531, 0.9153], ["O", 0.6568, 0.4304, 0.2009], ["O", 0.2918, 0.1877, 0.0404], ["Hf", 0.1448, 0.0917, 0.1054], ["O", 0.3202, 0.4558, 0.6082], ["O", 0.5908, 0.9068, 0.1759], ["Ga", 0.129, 0.859, 0.8902], ["O", 0.8099, 0.297, 0.9084], ["O", 0.839, 0.1644, 0.6113], ["O", 0.3302, 0.2448, 0.8302], ["O", 0.5332, 0.3556, 0.0009], ["O", 0.1267, 0.7921, 0.7357], ["O", 0.549, 0.5704, 0.5137], ["O", 0.3685, 0.1596, 0.6024], ["Hf", 0.8995, 0.0278, 0.2686], ["O", 0.2979, 0.0033, 0.1672], ["O", 0.5921, 0.2182, 0.7653], ["O", 0.7506, 0.1436, 0.2213], ["O", 0.3141, 0.9602, 0.7632], ["Ga", 0.4487, 0.8654, 0.8107], ["O", 0.426, 0.7813, 0.3916], ["O", 0.7752, 0.8805, 0.6072], ["O", 0.2385, 0.9113, 0.5354], ["Hf", 0.7416, 0.793, 0.1568], ["Ga", 0.1685, 0.493, 0.5321], ["O", 0.1391, 0.3662, 0.0155], ["O", 0.3783, 0.7169, 0.7154], ["Hf", 0.4217, 0.9035, 0.2503], ["O", 0.9956, 0.7849, 0.5134], ["Ga", 0.7322, 0.8142, 0.7587], ["O", 0.6003, 0.9277, 0.7593], ["O", 0.7441, 0.3502, 0.433], ["Ga", 0.867, 0.0598, 0.979], ["O", 0.718, 0.4305, 0.6948], ["O", 0.9348, 0.2114, 0.3249], ["Hf", 0.6504, 0.3723, 0.8734], ["O", 0.7025, 0.0828, 0.9647], ["O", 0.2057, 0.7685, 0.0052], ["O", 0.7882, 0.969, 0.3979], ["O", 0.5185, 0.1453, 0.1498], ["O", 0.1118, 0.1218, 0.6157], ["O", 0.0456, 0.961, 0.1693], ["Ga", 0.498, 0.4579, 0.1437], ["O", 0.2596, 0.4811, 0.3866], ["O", 0.1802, 0.1876, 0.2705], ["O", 0.7155, 0.5307, 0.9399], ["O", 0.7419, 0.7866, 0.9393], ["O", 0.0314, 0.3215, 0.8028], ["Ga", 0.3699, 0.5502, 0.7409], ["Ga", 0.4715, 0.1501, 0.4735], ["Ga", 0.895, 0.6838, 0.9289], ["Hf", 0.9633, 0.3523, 0.9915], ["O", 0.471, 0.7549, 0.9321], ["O", 0.623, 0.1221, 0.5299], ["Ga", 0.2549, 0.7699, 0.623], ["Hf", 0.6958, 0.2898, 0.5869], ["O", 0.9743, 0.1671, 0.0554], ["Ga", 0.6723, 0.5773, 0.6301], ["O", 0.363, 0.3609, 0.163], ["Ga", 0.754, 0.0294, 0.5466], ["O", 0.8722, 0.6616, 0.1036], ["O", 0.9285, 0.0442, 0.8293], ["O", 0.0647, 0.553, 0.658], ["Ga", 0.2578, 0.0433, 0.6324], ["Hf", 0.0838, 0.2007, 0.419], ["O", 0.8788, 0.7239, 0.766], ["Ga", 0.3473, 0.6935, 0.028], ["O", 0.0863, 0.3514, 0.5046], ["O", 0.9927, 0.8126, 0.9759], ["O", 0.6297, 0.6795, 0.7536], ["O", 0.2136, 0.6652, 0.5021], ["O", 0.248, 0.5016, 0.8451], ["O", 0.3977, 0.5389, 0.0279], ["O", 0.4597, 0.5491, 0.2978], ["Hf", 0.7832, 0.3106, 0.2668], ["O", 0.141, 0.6194, 0.1958], ["O", 0.3696, 0.7425, 0.1813], ["O", 0.0295, 0.0209, 0.4077], ["Ga", 0.0897, 0.4815, 0.8057], ["Hf", 0.9803, 0.1726, 0.7248], ["Ga", 0.5465, 0.6702, 0.3774], ["O", 0.1681, 0.8112, 0.3034], ["O", 0.6306, 0.6552, 0.1078], ["O", 0.4863, 0.4428, 0.7827], ["Hf", 0.3132, 0.3707, 0.9821], ["O", 0.7928, 0.6424, 0.5416], ["O", 0.6898, 0.7326, 0.3286], ["Hf", 0.4252, 0.4391, 0.4481]]}, "structure_after_r2scan": {"lattice_angstrom": [[11.117, -0.101, 0.099], [-0.101, 10.932, 0.054], [0.099, 0.054, 11.344]], "sites_fractional": [["Hf", 0.3831, 0.1832, 0.2183], ["O", 0.4383, 0.276, 0.3731], ["O", 0.879, 0.4107, 0.138], ["Hf", 0.2638, 0.6486, 0.3156], ["Ga", 0.6049, 0.0679, 0.8463], ["Hf", 0.0556, 0.7776, 0.1593], ["O", 0.4253, 0.0427, 0.3587], ["Ga", 0.114, 0.8878, 0.4373], ["Ga", 0.9978, 0.7092, 0.6612], ["O", 0.5237, 0.3319, 0.5695], ["Ga", 0.758, 0.5279, 0.0972], ["O", 0.8162, 0.95, 0.1221], ["O", 0.1694, 0.0282, 0.9371], ["Ga", 0.3273, 0.087, 0.9022], ["Ga", 0.4382, 0.2849, 0.7092], ["Ga", 0.6563, 0.0554, 0.1137], ["Hf", 0.8285, 0.7848, 0.4501], ["O", 0.9078, 0.8071, 0.2795], ["Ga", 0.6115, 0.6756, 0.9347], ["O", 0.4678, 0.0073, 0.9208], ["O", 0.9779, 0.5368, 0.9245], ["O", 0.6548, 0.4262, 0.1927], ["O", 0.3153, 0.1842, 0.0409], ["Hf", 0.145, 0.1224, 0.0977], ["O", 0.3138, 0.4527, 0.6106], ["O", 0.5868, 0.9042, 0.1735], ["Ga", 0.128, 0.8704, 0.8867], ["O", 0.7994, 0.3029, 0.9171], ["O", 0.8403, 0.1681, 0.6082], ["O", 0.332, 0.2435, 0.8297], ["O", 0.5218, 0.3636, 0.9933], ["O", 0.1253, 0.7935, 0.7378], ["O", 0.5435, 0.5728, 0.5188], ["O", 0.3777, 0.1531, 0.6052], ["Hf", 0.9045, 0.033, 0.2652], ["O", 0.3016, 0.0081, 0.168], ["O", 0.5958, 0.2171, 0.7674], ["O", 0.754, 0.1427, 0.2218], ["O", 0.311, 0.9565, 0.7678], ["Ga", 0.4491, 0.8628, 0.8056], ["O", 0.4146, 0.7773, 0.388], ["O", 0.7775, 0.8792, 0.6057], ["O", 0.2426, 0.9119, 0.5368], ["Hf", 0.7338, 0.788, 0.1709], ["Ga", 0.1629, 0.489, 0.5373], ["O", 0.1375, 0.3185, 0.0289], ["O", 0.3753, 0.7157, 0.7115], ["Hf", 0.4155, 0.9009, 0.2458], ["O", 0.9985, 0.7891, 0.5164], ["Ga", 0.7309, 0.8138, 0.7558], ["O", 0.6002, 0.9282, 0.7512], ["O", 0.7459, 0.3564, 0.4279], ["Ga", 0.8853, 0.0115, 0.9717], ["O", 0.72, 0.4308, 0.6944], ["O", 0.9411, 0.2204, 0.3159], ["Hf", 0.6469, 0.3773, 0.8699], ["O", 0.719, 0.0613, 0.9586], ["O", 0.1885, 0.7679, 0.0039], ["O", 0.7936, 0.9695, 0.3979], ["O", 0.534, 0.1528, 0.1451], ["O", 0.1188, 0.1223, 0.6138], ["O", 0.0525, 0.9739, 0.1699], ["Ga", 0.4958, 0.4669, 0.1457], ["O", 0.2534, 0.4724, 0.391], ["O", 0.1884, 0.1959, 0.2677], ["O", 0.7159, 0.5379, 0.9367], ["O", 0.738, 0.7933, 0.9313], ["O", 0.0278, 0.3236, 0.8098], ["Ga", 0.3649, 0.5463, 0.741], ["Ga", 0.4751, 0.1447, 0.4727], ["Ga", 0.8908, 0.6932, 0.9298], ["Hf", 0.9573, 0.3378, 0.9908], ["O", 0.4622, 0.7515, 0.9287], ["O", 0.6265, 0.1231, 0.5271], ["Ga", 0.2517, 0.7666, 0.622], ["Hf", 0.6994, 0.2939, 0.5814], ["O", 0.9625, 0.152, 0.0492], ["Ga", 0.6668, 0.5778, 0.6317], ["O", 0.3642, 0.3611, 0.1659], ["Ga", 0.7572, 0.0304, 0.544], ["O", 0.8681, 0.6698, 0.0989], ["O", 0.9389, 0.0481, 0.818], ["O", 0.0639, 0.5546, 0.6632], ["Ga", 0.2589, 0.0416, 0.6377], ["Hf", 0.0873, 0.2078, 0.4107], ["O", 0.8781, 0.7245, 0.7679], ["Ga", 0.3337, 0.6956, 0.0259], ["O", 0.0725, 0.3467, 0.5184], ["O", 0.9784, 0.8475, 0.9692], ["O", 0.6247, 0.6784, 0.7545], ["O", 0.2089, 0.6621, 0.5021], ["O", 0.2443, 0.4972, 0.8517], ["O", 0.3869, 0.5409, 0.0338], ["O", 0.4587, 0.5476, 0.3033], ["Hf", 0.7826, 0.3127, 0.2646], ["O", 0.1308, 0.6224, 0.2035], ["O", 0.3598, 0.7389, 0.1775], ["O", 0.033, 0.028, 0.4072], ["Ga", 0.0852, 0.4876, 0.81], ["Hf", 0.9855, 0.1791, 0.714], ["Ga", 0.5398, 0.6725, 0.3856], ["O", 0.1704, 0.8165, 0.3058], ["O", 0.6252, 0.6516, 0.1076], ["O", 0.4863, 0.4444, 0.7767], ["Hf", 0.3191, 0.3669, 0.9843], ["O", 0.7939, 0.6395, 0.5449], ["O", 0.6864, 0.7327, 0.3378], ["Hf", 0.4213, 0.4361, 0.4527]]}, "run_times": ["r²SCAN and HSE06 on the channel's crystal in our DFT code (8 atoms): 41 s on 16 vCPUs (AMD EPYC).", "melt, quench and vibrations of the glass with PET-MAD, 6 runs (108 atoms): 5,828 to 6,264 s each on 4 vCPUs (AMD EPYC).", "r²SCAN relaxation of the glass in our DFT code, 6 runs (108 atoms): 236 to 1,474 s each on 16 vCPUs (AMD EPYC, Intel Xeon).", "levels of the glass in our DFT code, once with HSE06 and twice with dielectric-dependent PBE0, 6 runs (108 atoms): 441 to 980 s each on 16 vCPUs (AMD EPYC, Intel Xeon).", "melt and quench of the insulator on the channel with PET-MAD, 10 runs (243 atoms): 698 to 1,610 s each on 16 vCPUs (AMD EPYC, Intel Xeon).", "r²SCAN relaxation of the stack in our DFT code, 10 runs (243 atoms): 259 to 1,030 s each on 16 vCPUs (AMD EPYC, Intel Xeon)."]}